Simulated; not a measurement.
{"material": "amorphous Ba₀.₇Ti₀.₃O₁.₃ on 4H-SiC", "family": "amorphous insulators on GaN and silicon carbide", "design": {"channel": "4H-SiC", "host": "Ba", "guest": "Ti", "share": 0.3, "nitrogen": 0}, "what": "one periodic stack of amorphous Ba₀.₇Ti₀.₃O₁.₃ and 4H-SiC(0001), with two interfaces", "formula": "Ba28Ti12C120H24O64Si120", "method": "Quenched from the melt with the learned potential PET-MAD, and partly relaxed in r²SCAN with the channel's inner planes held. The barriers use this stack's line-up, HSE06 edges for the channel, and dielectric-dependent PBE0 edges for the vibrating glass. The channel is two mirrored halves, whose backs are capped with hydrogen and face each other across a gap.", "check_against_measurements": {"summary": "Barriers for holes were compared with 18 photoemission values from three groups, mostly of simple oxides on GaN. A change of insulator within one group's values was 0.63 eV off, against 1.03 eV for predicting no change, but among the metal oxides alone it was hardly better than predicting no change. Barriers for electrons failed the same check (1.6 eV off, no better than no change), and oxynitrides, the interface's own dipole and the other properties are unchecked.", "properties": {"barrier for holes": {"bar": "missed, with an error in a change of 0.63 eV, where 0.5 was allowed and predicting no change gives 1.03", "least_change_taken_as_resolved": "0.65 eV"}}, "failed": {"barrier for electrons": "an error in a change of 1.63 eV, against a bar of 0.50 and 1.60 for predicting no change"}}, "known_limit": "Against 12 measured cases on GaN and SiC, ten of this method's conduction edges were within about 0.8 eV, as often high as low. MgO's was about 3 eV too low, and that of an oxide of Al and Ti 1.5 eV too high. So a change in the barrier for electrons between insulators was no better than predicting none.", "caveats": ["By our own rule, a cell is partly crystallised if its cations' strongest Bragg peak is over half a perfect crystal's. Glassy ones have 0.15 to 0.4 of it, and some lie between.", "The hybrid's gaps of these glasses can miss those of real films by about 2 eV either way. Silica's is 9.9 eV against a measured 8.9 (Afanas'ev and Stesmans, 2000), and MgO's barriers on GaN are 2.3 eV for holes and 0.1 for electrons, against a measured 1.2 and 2.8 (Supardan and colleagues, 2019)."], "quench_ps": 13.8, "partly_crystallised": false, "strongest_bragg_peak_of_the_cations": 0.25, "barriers_ev": {"electrons": -0.602, "holes": 2.642}, "r2scan_gap_at_one_k_point_ev": 1.629, "largest_force_left_ev_angstrom": 0.194, "structure_from_learned_potential": {"lattice_angstrom": [[9.228, 5.328, 0.0], [-9.228, 5.328, 0.0], [0.0, 0.0, 50.18]], "sites_fractional": [["Si", 0.0013, 0.5004, 0.5465], ["Si", 0.1696, 0.8368, 0.5485], ["Si", 0.0012, 0.0022, 0.5485], ["Si", 0.1657, 0.3313, 0.5353], ["Si", 0.328, 0.6673, 0.546], ["Si", 0.3405, 0.1759, 0.5476], ["Si", 0.4958, 0.5021, 0.5466], ["Si", 0.6623, 0.8306, 0.5491], ["Si", 0.5037, 0.0046, 0.5475], ["Si", 0.6707, 0.3361, 0.546], ["Si", 0.8317, 0.6664, 0.5492], ["Si", 0.8289, 0.1613, 0.5465], ["C", 0.1646, 0.6688, 0.5335], ["C", 0.336, 0.0046, 0.535], ["C", 0.1684, 0.1651, 0.5332], ["C", 0.3311, 0.5017, 0.5322], ["C", 0.4984, 0.8342, 0.5346], ["C", 0.5044, 0.3387, 0.5337], ["C", 0.6655, 0.6671, 0.5348], ["C", 0.8323, 0.9972, 0.5347], ["C", 0.6677, 0.1683, 0.5333], ["C", 0.8354, 0.5023, 0.5342], ["C", 0.0004, 0.8347, 0.5356], ["C", 0.997, 0.3303, 0.5332], ["Si", 0.1661, 0.6681, 0.4963], ["Si", 0.334, 0.0005, 0.497], ["Si", 0.1668, 0.1644, 0.4952], ["Si", 0.3346, 0.5019, 0.4947], ["Si", 0.5, 0.8341, 0.4968], ["Si", 0.5015, 0.3343, 0.4963], ["Si", 0.6673, 0.6672, 0.497], ["Si", 0.8323, 0.9982, 0.4969], ["Si", 0.6661, 0.1663, 0.4961], ["Si", 0.8336, 0.5014, 0.4965], ["Si", 0.9994, 0.8329, 0.4973], ["Si", 0.9979, 0.3327, 0.495], ["C", 0.1667, 0.5, 0.4835], ["C", 0.3333, 0.8333, 0.4835], ["C", 0.1667, 1.0, 0.4835], ["C", 0.3333, 0.3333, 0.4835], ["C", 0.5, 0.6667, 0.4835], ["C", 0.5, 0.1667, 0.4835], ["C", 0.6667, 0.5, 0.4835], ["C", 0.8333, 0.8333, 0.4835], ["C", 0.6667, 1.0, 0.4835], ["C", 0.8333, 0.3333, 0.4835], ["C", 0.0, 0.6667, 0.4835], ["C", 0.0, 0.1667, 0.4835], ["Si", 0.1667, 0.5, 0.4458], ["Si", 0.3333, 0.8333, 0.4458], ["Si", 0.1667, 1.0, 0.4458], ["Si", 0.3333, 0.3333, 0.4458], ["Si", 0.5, 0.6667, 0.4458], ["Si", 0.5, 0.1667, 0.4458], ["Si", 0.6667, 0.5, 0.4458], ["Si", 0.8333, 0.8333, 0.4458], ["Si", 0.6667, 1.0, 0.4458], ["Si", 0.8333, 0.3333, 0.4458], ["Si", 0.0, 0.6667, 0.4458], ["Si", 0.0, 0.1667, 0.4458], ["C", 0.1667, 0.6667, 0.4332], ["C", 0.3333, 0.0, 0.4332], ["C", 0.1667, 0.1667, 0.4332], ["C", 0.3333, 0.5, 0.4332], ["C", 0.5, 0.8333, 0.4332], ["C", 0.5, 0.3333, 0.4332], ["C", 0.6667, 0.6667, 0.4332], ["C", 0.8333, 0.0, 0.4332], ["C", 0.6667, 0.1667, 0.4332], ["C", 0.8333, 0.5, 0.4332], ["C", 0.0, 0.8333, 0.4332], ["C", 0.0, 0.3333, 0.4332], ["Si", 0.1667, 0.6667, 0.3956], ["Si", 0.3333, 0.0, 0.3956], ["Si", 0.1667, 0.1667, 0.3956], ["Si", 0.3333, 0.5, 0.3956], ["Si", 0.5, 0.8333, 0.3956], ["Si", 0.5, 0.3333, 0.3956], ["Si", 0.6667, 0.6667, 0.3956], ["Si", 0.8333, 0.0, 0.3956], ["Si", 0.6667, 0.1667, 0.3956], ["Si", 0.8333, 0.5, 0.3956], ["Si", 0.0, 0.8333, 0.3956], ["Si", 0.0, 0.3333, 0.3956], ["C", 1.0, 0.5, 0.3832], ["C", 0.1667, 0.8333, 0.3832], ["C", 0.0, 0.0, 0.3832], ["C", 0.1667, 0.3333, 0.3832], ["C", 0.3333, 0.6667, 0.3832], ["C", 0.3333, 0.1667, 0.3832], ["C", 0.5, 0.5, 0.3832], ["C", 0.6667, 0.8333, 0.3832], ["C", 0.5, 1.0, 0.3832], ["C", 0.6667, 0.3333, 0.3832], ["C", 0.8333, 0.6667, 0.3832], ["C", 0.8333, 0.1667, 0.3832], ["Si", 1.0, 0.5, 0.3454], ["Si", 0.1667, 0.8333, 0.3454], ["Si", 0.0, 0.0, 0.3454], ["Si", 0.1667, 0.3333, 0.3454], ["Si", 0.3333, 0.6667, 0.3454], ["Si", 0.3333, 0.1667, 0.3454], ["Si", 0.5, 0.5, 0.3454], ["Si", 0.6667, 0.8333, 0.3454], ["Si", 0.5, 1.0, 0.3454], ["Si", 0.6667, 0.3333, 0.3454], ["Si", 0.8333, 0.6667, 0.3454], ["Si", 0.8333, 0.1667, 0.3454], ["C", 0.1667, 0.6667, 0.3328], ["C", 0.3333, 0.0, 0.3328], ["C", 0.1667, 0.1667, 0.3328], ["C", 0.3333, 0.5, 0.3328], ["C", 0.5, 0.8333, 0.3328], ["C", 0.5, 0.3333, 0.3328], ["C", 0.6667, 0.6667, 0.3328], ["C", 0.8333, 0.0, 0.3328], ["C", 0.6667, 0.1667, 0.3328], ["C", 0.8333, 0.5, 0.3328], ["C", 0.0, 0.8333, 0.3328], ["C", 0.0, 0.3333, 0.3328], ["H", 0.1667, 0.6667, 0.3115], ["H", 0.3333, 0.0, 0.3115], ["H", 0.1667, 0.1667, 0.3115], ["H", 0.3333, 0.5, 0.3115], ["H", 0.5, 0.8333, 0.3115], ["H", 0.5, 0.3333, 0.3115], ["H", 0.6667, 0.6667, 0.3115], ["H", 0.8333, 0.0, 0.3115], ["H", 0.6667, 0.1667, 0.3115], ["H", 0.8333, 0.5, 0.3115], ["H", 0.0, 0.8333, 0.3115], ["H", 0.0, 0.3333, 0.3115], ["Si", 0.9974, 0.4999, 0.0113], ["Si", 0.159, 0.8273, 0.9996], ["Si", 0.0001, 0.002, 0.9993], ["Si", 0.1659, 0.337, 0.9988], ["Si", 0.3301, 0.6628, 0.9995], ["Si", 0.3323, 0.1672, 0.9982], ["Si", 0.4996, 0.5051, 0.9983], ["Si", 0.6674, 0.8355, 0.0012], ["Si", 0.4958, 0.9987, 0.9971], ["Si", 0.6651, 0.3354, 0.9983], ["Si", 0.8322, 0.6704, 0.0003], ["Si", 0.8297, 0.1689, 0.9976], ["C", 0.1662, 0.6668, 0.014], ["C", 0.3292, 0.9971, 0.0112], ["C", 0.1653, 0.1684, 0.0115], ["C", 0.3317, 0.4998, 0.0127], ["C", 0.4979, 0.8332, 0.0115], ["C", 0.499, 0.3354, 0.0114], ["C", 0.6667, 0.6683, 0.013], ["C", 0.8343, 0.0045, 0.012], ["C", 0.663, 0.1665, 0.0113], ["C", 0.831, 0.503, 0.0128], ["C", 0.998, 0.8349, 0.0128], ["C", 0.9968, 0.3319, 0.013], ["Si", 0.1684, 0.6682, 0.0515], ["Si", 0.3331, 0.0002, 0.0492], ["Si", 0.1671, 0.1671, 0.0494], ["Si", 0.3337, 0.4997, 0.0498], ["Si", 0.4999, 0.8336, 0.0495], ["Si", 0.4991, 0.333, 0.0492], ["Si", 0.6663, 0.667, 0.0502], ["Si", 0.8335, 0.001, 0.0497], ["Si", 0.6649, 0.1656, 0.0491], ["Si", 0.8312, 0.5005, 0.0512], ["Si", 0.9998, 0.8346, 0.0501], ["Si", 0.9996, 0.3313, 0.051], ["C", 0.1667, 0.5, 0.0626], ["C", 0.3333, 0.8333, 0.0626], ["C", 0.1667, 1.0, 0.0626], ["C", 0.3333, 0.3333, 0.0626], ["C", 0.5, 0.6667, 0.0626], ["C", 0.5, 0.1667, 0.0626], ["C", 0.6667, 0.5, 0.0626], ["C", 0.8333, 0.8333, 0.0626], ["C", 0.6667, 1.0, 0.0626], ["C", 0.8333, 0.3333, 0.0626], ["C", 0.0, 0.6667, 0.0626], ["C", 0.0, 0.1667, 0.0626], ["Si", 0.1667, 0.5, 0.1004], ["Si", 0.3333, 0.8333, 0.1004], ["Si", 0.1667, 1.0, 0.1004], ["Si", 0.3333, 0.3333, 0.1004], ["Si", 0.5, 0.6667, 0.1004], ["Si", 0.5, 0.1667, 0.1004], ["Si", 0.6667, 0.5, 0.1004], ["Si", 0.8333, 0.8333, 0.1004], ["Si", 0.6667, 1.0, 0.1004], ["Si", 0.8333, 0.3333, 0.1004], ["Si", 0.0, 0.6667, 0.1004], ["Si", 0.0, 0.1667, 0.1004], ["C", 0.1667, 0.6667, 0.1129], ["C", 0.3333, 0.0, 0.1129], ["C", 0.1667, 0.1667, 0.1129], ["C", 0.3333, 0.5, 0.1129], ["C", 0.5, 0.8333, 0.1129], ["C", 0.5, 0.3333, 0.1129], ["C", 0.6667, 0.6667, 0.1129], ["C", 0.8333, 0.0, 0.1129], ["C", 0.6667, 0.1667, 0.1129], ["C", 0.8333, 0.5, 0.1129], ["C", 0.0, 0.8333, 0.1129], ["C", 0.0, 0.3333, 0.1129], ["Si", 0.1667, 0.6667, 0.1505], ["Si", 0.3333, 0.0, 0.1505], ["Si", 0.1667, 0.1667, 0.1505], ["Si", 0.3333, 0.5, 0.1505], ["Si", 0.5, 0.8333, 0.1505], ["Si", 0.5, 0.3333, 0.1505], ["Si", 0.6667, 0.6667, 0.1505], ["Si", 0.8333, 0.0, 0.1505], ["Si", 0.6667, 0.1667, 0.1505], ["Si", 0.8333, 0.5, 0.1505], ["Si", 0.0, 0.8333, 0.1505], ["Si", 0.0, 0.3333, 0.1505], ["C", 1.0, 0.5, 0.163], ["C", 0.1667, 0.8333, 0.163], ["C", 0.0, 0.0, 0.163], ["C", 0.1667, 0.3333, 0.163], ["C", 0.3333, 0.6667, 0.163], ["C", 0.3333, 0.1667, 0.163], ["C", 0.5, 0.5, 0.163], ["C", 0.6667, 0.8333, 0.163], ["C", 0.5, 1.0, 0.163], ["C", 0.6667, 0.3333, 0.163], ["C", 0.8333, 0.6667, 0.163], ["C", 0.8333, 0.1667, 0.163], ["Si", 1.0, 0.5, 0.2007], ["Si", 0.1667, 0.8333, 0.2007], ["Si", 0.0, 0.0, 0.2007], ["Si", 0.1667, 0.3333, 0.2007], ["Si", 0.3333, 0.6667, 0.2007], ["Si", 0.3333, 0.1667, 0.2007], ["Si", 0.5, 0.5, 0.2007], ["Si", 0.6667, 0.8333, 0.2007], ["Si", 0.5, 1.0, 0.2007], ["Si", 0.6667, 0.3333, 0.2007], ["Si", 0.8333, 0.6667, 0.2007], ["Si", 0.8333, 0.1667, 0.2007], ["C", 0.1667, 0.6667, 0.2133], ["C", 0.3333, 0.0, 0.2133], ["C", 0.1667, 0.1667, 0.2133], ["C", 0.3333, 0.5, 0.2133], ["C", 0.5, 0.8333, 0.2133], ["C", 0.5, 0.3333, 0.2133], ["C", 0.6667, 0.6667, 0.2133], ["C", 0.8333, 0.0, 0.2133], ["C", 0.6667, 0.1667, 0.2133], ["C", 0.8333, 0.5, 0.2133], ["C", 0.0, 0.8333, 0.2133], ["C", 0.0, 0.3333, 0.2133], ["H", 0.1667, 0.6667, 0.2346], ["H", 0.3333, 0.0, 0.2346], ["H", 0.1667, 0.1667, 0.2346], ["H", 0.3333, 0.5, 0.2346], ["H", 0.5, 0.8333, 0.2346], ["H", 0.5, 0.3333, 0.2346], ["H", 0.6667, 0.6667, 0.2346], ["H", 0.8333, 0.0, 0.2346], ["H", 0.6667, 0.1667, 0.2346], ["H", 0.8333, 0.5, 0.2346], ["H", 0.0, 0.8333, 0.2346], ["H", 0.0, 0.3333, 0.2346], ["O", 0.5609, 0.431, 0.7539], ["O", 0.7038, 0.1681, 0.7224], ["Ba", 0.4409, 0.1144, 0.736], ["Ba", 0.1023, 0.9892, 0.6954], ["O", 0.5442, 0.1636, 0.6278], ["Ba", 0.8227, 0.4433, 0.8495], ["O", 0.5025, 0.5267, 0.9668], ["O", 0.2601, 0.9446, 0.8611], ["O", 0.169, 0.3394, 0.8877], ["O", 0.2188, 0.6279, 0.9072], ["O", 0.1726, 0.5391, 0.6389], ["Ti", 0.4257, 0.9913, 0.6694], ["O", 0.6216, 0.4694, 0.6749], ["O", 0.6787, 0.3313, 0.5793], ["Ba", 0.5927, 0.4649, 0.6109], ["O", 0.5096, 0.9999, 0.893], ["O", 0.8203, 0.1607, 0.5788], ["O", 0.2133, 0.5793, 0.7793], ["O", 0.6528, 0.8279, 0.5813], ["O", 0.1519, 0.3457, 0.9673], ["Ti", 0.8788, 0.314, 0.7318], ["Ba", 0.0458, 0.5129, 0.9493], ["O", 0.4124, 0.2079, 0.8982], ["Ba", 0.4101, 0.3883, 0.8639], ["Ba", 0.3899, 0.7643, 0.8587], ["O", 0.9931, 0.2585, 0.7508], ["O", 0.5077, 0.6319, 0.8901], ["O", 0.3822, 0.9094, 0.7027], ["Ba", 0.3261, 0.0959, 0.8018], ["O", 0.0608, 0.863, 0.8148], ["Ba", 0.4826, 0.7699, 0.9324], ["O", 0.6777, 0.8635, 0.858], ["O", 0.0096, 0.7326, 0.7109], ["O", 0.1755, 0.1481, 0.8384], ["O", 0.8253, 0.6536, 0.5814], ["Ba", 0.022, 0.6443, 0.6117], ["Ba", 0.7552, 0.6206, 0.7165], ["O", 0.007, 0.4818, 0.5781], ["O", 0.1722, 0.1262, 0.7602], ["Ti", 0.6966, 0.7379, 0.8794], ["Ba", 0.0953, 0.3041, 0.6637], ["O", 0.5969, 0.2208, 0.7827], ["Ba", 0.0913, 0.3317, 0.8152], ["Ba", 0.2334, 0.0528, 0.6162], ["O", 0.4904, 0.9931, 0.9645], ["O", 0.8235, 0.2411, 0.6266], ["Ba", 0.6293, 0.9045, 0.7118], ["Ti", 0.6907, 0.4078, 0.7732], ["Ba", 0.6788, 0.2045, 0.9325], ["Ti", 0.9784, 0.0748, 0.7575], ["Ti", 0.4359, 0.094, 0.8745], ["Ti", 0.8283, 0.8289, 0.9506], ["Ba", 0.728, 0.2809, 0.6677], ["Ba", 0.3066, 0.4253, 0.7459], ["Ba", 0.2655, 0.9636, 0.9344], ["O", 0.0285, 0.0454, 0.6533], ["Ba", 0.8402, 0.9867, 0.6151], ["O", 0.3457, 0.2033, 0.5788], ["Ba", 0.4346, 0.8061, 0.6134], ["O", 0.8786, 0.0221, 0.788], ["O", 0.4256, 0.1628, 0.682], ["O", 0.3063, 0.6558, 0.968], ["O", 0.7869, 0.5405, 0.7986], ["O", 0.9223, 0.3822, 0.8979], ["O", 0.1802, 0.8391, 0.5808], ["O", 0.8303, 0.679, 0.9673], ["O", 0.9669, 0.3883, 0.7012], ["O", 0.988, 0.9818, 0.966], ["Ba", 0.9014, 0.1088, 0.8802], ["O", 0.4956, 0.7741, 0.8067], ["O", 0.3087, 0.3491, 0.6984], ["O", 0.3451, 0.8923, 0.7728], ["O", 0.4718, 0.7134, 0.7471], ["O", 0.8702, 0.2305, 0.8387], ["O", 0.6926, 0.5968, 0.8585], ["O", 0.3267, 0.164, 0.966], ["O", 0.6852, 0.8405, 0.9681], ["O", 0.5836, 0.9743, 0.6639], ["Ti", 0.4286, 0.3382, 0.6738], ["O", 0.0199, 0.0264, 0.5804], ["Ba", 0.169, 0.6581, 0.6876], ["Ba", 0.6701, 0.0625, 0.8109], ["O", 0.2679, 0.8694, 0.651], ["O", 0.3113, 0.6472, 0.5777], ["O", 0.4632, 0.5011, 0.5778], ["O", 0.1284, 0.5334, 0.8513], ["Ba", 0.0569, 0.7063, 0.7718], ["Ba", 0.1833, 0.3997, 0.5975], ["Ba", 0.76, 0.7665, 0.8137], ["O", 0.5247, 0.0227, 0.5802], ["O", 0.8869, 0.9482, 0.7304], ["O", 0.3491, 0.3352, 0.6425], ["O", 0.1322, 0.7902, 0.9683], ["Ba", 0.3308, 0.3572, 0.9346], ["O", 0.6892, 0.3614, 0.967], ["Ti", 0.6766, 0.1895, 0.6011], ["O", 0.5341, 0.2039, 0.846], ["Ti", 0.099, 0.9539, 0.8467], ["Ti", 0.3891, 0.7445, 0.7766], ["Ti", 0.1101, 0.4724, 0.8859], ["O", 0.7838, 0.8245, 0.9151], ["O", 0.8392, 0.1848, 0.9659], ["O", 0.8441, 0.4513, 0.7488], ["O", 0.9392, 0.8863, 0.8659]]}, "structure_after_r2scan": {"lattice_angstrom": [[9.228, 5.328, 0.0], [-9.228, 5.328, 0.0], [0.0, 0.0, 50.18]], "sites_fractional": [["Si", 0.9981, 0.5011, 0.5459], ["Si", 0.1693, 0.8355, 0.5479], ["Si", 0.0026, 0.0022, 0.5483], ["Si", 0.1682, 0.3319, 0.5363], ["Si", 0.3221, 0.6591, 0.5461], ["Si", 0.3413, 0.1752, 0.5475], ["Si", 0.4972, 0.5028, 0.5464], ["Si", 0.6647, 0.8302, 0.5483], ["Si", 0.5027, 0.0011, 0.5471], ["Si", 0.6702, 0.3326, 0.5458], ["Si", 0.8317, 0.6658, 0.5488], ["Si", 0.8299, 0.1599, 0.5455], ["C", 0.1632, 0.6675, 0.5332], ["C", 0.3361, 0.0035, 0.5351], ["C", 0.1692, 0.1652, 0.5334], ["C", 0.3326, 0.5005, 0.5318], ["C", 0.4961, 0.8298, 0.5352], ["C", 0.505, 0.338, 0.534], ["C", 0.6669, 0.667, 0.5345], ["C", 0.8334, 0.9965, 0.5343], ["C", 0.6671, 0.1656, 0.5331], ["C", 0.8328, 0.5006, 0.5339], ["C", 0.0005, 0.8341, 0.5356], ["C", 0.9987, 0.3314, 0.5335], ["Si", 0.1658, 0.6678, 0.4961], ["Si", 0.3342, 0.0005, 0.4969], ["Si", 0.167, 0.1649, 0.4952], ["Si", 0.3344, 0.5012, 0.4945], ["Si", 0.4991, 0.8329, 0.4969], ["Si", 0.5019, 0.3344, 0.4964], ["Si", 0.6675, 0.667, 0.4968], ["Si", 0.8326, 0.9979, 0.4966], ["Si", 0.6659, 0.1658, 0.4959], ["Si", 0.833, 0.5011, 0.4963], ["Si", 0.9993, 0.8329, 0.4973], ["Si", 0.9988, 0.3331, 0.495], ["C", 0.1667, 0.5, 0.4835], ["C", 0.3333, 0.8333, 0.4835], ["C", 0.1667, 1.0, 0.4835], ["C", 0.3333, 0.3333, 0.4835], ["C", 0.5, 0.6667, 0.4835], ["C", 0.5, 0.1667, 0.4835], ["C", 0.6667, 0.5, 0.4835], ["C", 0.8333, 0.8333, 0.4835], ["C", 0.6667, 1.0, 0.4835], ["C", 0.8333, 0.3333, 0.4835], ["C", 0.0, 0.6667, 0.4835], ["C", 0.0, 0.1667, 0.4835], ["Si", 0.1667, 0.5, 0.4458], ["Si", 0.3333, 0.8333, 0.4458], ["Si", 0.1667, 1.0, 0.4458], ["Si", 0.3333, 0.3333, 0.4458], ["Si", 0.5, 0.6667, 0.4458], ["Si", 0.5, 0.1667, 0.4458], ["Si", 0.6667, 0.5, 0.4458], ["Si", 0.8333, 0.8333, 0.4458], ["Si", 0.6667, 1.0, 0.4458], ["Si", 0.8333, 0.3333, 0.4458], ["Si", 0.0, 0.6667, 0.4458], ["Si", 0.0, 0.1667, 0.4458], ["C", 0.1667, 0.6667, 0.4332], ["C", 0.3333, 0.0, 0.4332], ["C", 0.1667, 0.1667, 0.4332], ["C", 0.3333, 0.5, 0.4332], ["C", 0.5, 0.8333, 0.4332], ["C", 0.5, 0.3333, 0.4332], ["C", 0.6667, 0.6667, 0.4332], ["C", 0.8333, 0.0, 0.4332], ["C", 0.6667, 0.1667, 0.4332], ["C", 0.8333, 0.5, 0.4332], ["C", 0.0, 0.8333, 0.4332], ["C", 0.0, 0.3333, 0.4332], ["Si", 0.1667, 0.6667, 0.3956], ["Si", 0.3333, 0.0, 0.3956], ["Si", 0.1667, 0.1667, 0.3956], ["Si", 0.3333, 0.5, 0.3956], ["Si", 0.5, 0.8333, 0.3956], ["Si", 0.5, 0.3333, 0.3956], ["Si", 0.6667, 0.6667, 0.3956], ["Si", 0.8333, 0.0, 0.3956], ["Si", 0.6667, 0.1667, 0.3956], ["Si", 0.8333, 0.5, 0.3956], ["Si", 0.0, 0.8333, 0.3956], ["Si", 0.0, 0.3333, 0.3956], ["C", 1.0, 0.5, 0.3832], ["C", 0.1667, 0.8333, 0.3832], ["C", 0.0, 0.0, 0.3832], ["C", 0.1667, 0.3333, 0.3832], ["C", 0.3333, 0.6667, 0.3832], ["C", 0.3333, 0.1667, 0.3832], ["C", 0.5, 0.5, 0.3832], ["C", 0.6667, 0.8333, 0.3832], ["C", 0.5, 1.0, 0.3832], ["C", 0.6667, 0.3333, 0.3832], ["C", 0.8333, 0.6667, 0.3832], ["C", 0.8333, 0.1667, 0.3832], ["Si", 1.0, 0.5, 0.3454], ["Si", 0.1667, 0.8333, 0.3454], ["Si", 0.0, 0.0, 0.3454], ["Si", 0.1667, 0.3333, 0.3454], ["Si", 0.3333, 0.6667, 0.3454], ["Si", 0.3333, 0.1667, 0.3454], ["Si", 0.5, 0.5, 0.3454], ["Si", 0.6667, 0.8333, 0.3454], ["Si", 0.5, 1.0, 0.3454], ["Si", 0.6667, 0.3333, 0.3454], ["Si", 0.8333, 0.6667, 0.3454], ["Si", 0.8333, 0.1667, 0.3454], ["C", 0.1667, 0.6667, 0.3328], ["C", 0.3333, 0.0, 0.3328], ["C", 0.1667, 0.1667, 0.3328], ["C", 0.3333, 0.5, 0.3328], ["C", 0.5, 0.8333, 0.3328], ["C", 0.5, 0.3333, 0.3328], ["C", 0.6667, 0.6667, 0.3328], ["C", 0.8333, 0.0, 0.3328], ["C", 0.6667, 0.1667, 0.3328], ["C", 0.8333, 0.5, 0.3328], ["C", 0.0, 0.8333, 0.3328], ["C", 0.0, 0.3333, 0.3328], ["H", 0.1667, 0.6667, 0.3115], ["H", 0.3333, 0.0, 0.3115], ["H", 0.1667, 0.1667, 0.3115], ["H", 0.3333, 0.5, 0.3115], ["H", 0.5, 0.8333, 0.3115], ["H", 0.5, 0.3333, 0.3115], ["H", 0.6667, 0.6667, 0.3115], ["H", 0.8333, 0.0, 0.3115], ["H", 0.6667, 0.1667, 0.3115], ["H", 0.8333, 0.5, 0.3115], ["H", 0.0, 0.8333, 0.3115], ["H", 0.0, 0.3333, 0.3115], ["Si", 0.9986, 0.4995, 0.0102], ["Si", 0.1586, 0.825, 0.9995], ["Si", 0.001, 0.0002, 0.9997], ["Si", 0.1692, 0.3351, 0.9988], ["Si", 0.3299, 0.6618, 0.9997], ["Si", 0.333, 0.1645, 0.9984], ["Si", 0.5002, 0.5048, 0.9984], ["Si", 0.6695, 0.8344, 0.0011], ["Si", 0.4975, 0.9965, 0.9973], ["Si", 0.6653, 0.3334, 0.998], ["Si", 0.8327, 0.6679, 0.0011], ["Si", 0.8325, 0.1687, 0.9981], ["C", 0.1668, 0.666, 0.014], ["C", 0.3303, 0.9952, 0.0111], ["C", 0.1667, 0.1666, 0.0115], ["C", 0.3329, 0.4992, 0.0127], ["C", 0.4994, 0.8315, 0.0113], ["C", 0.4995, 0.3344, 0.0111], ["C", 0.6672, 0.6671, 0.013], ["C", 0.8353, 0.0033, 0.012], ["C", 0.6641, 0.1652, 0.0111], ["C", 0.8311, 0.5002, 0.0128], ["C", 0.9987, 0.8335, 0.013], ["C", 0.9999, 0.3324, 0.0127], ["Si", 0.1681, 0.6676, 0.0515], ["Si", 0.3331, 0.9995, 0.0491], ["Si", 0.1671, 0.1667, 0.0495], ["Si", 0.3338, 0.4996, 0.0498], ["Si", 0.5002, 0.8331, 0.0495], ["Si", 0.4993, 0.3329, 0.0491], ["Si", 0.6663, 0.6668, 0.0502], ["Si", 0.8335, 0.0006, 0.0498], ["Si", 0.6649, 0.1653, 0.049], ["Si", 0.8314, 0.4999, 0.0512], ["Si", 0.9999, 0.8343, 0.0502], ["Si", 0.0001, 0.332, 0.0509], ["C", 0.1667, 0.5, 0.0626], ["C", 0.3333, 0.8333, 0.0626], ["C", 0.1667, 1.0, 0.0626], ["C", 0.3333, 0.3333, 0.0626], ["C", 0.5, 0.6667, 0.0626], ["C", 0.5, 0.1667, 0.0626], ["C", 0.6667, 0.5, 0.0626], ["C", 0.8333, 0.8333, 0.0626], ["C", 0.6667, 1.0, 0.0626], ["C", 0.8333, 0.3333, 0.0626], ["C", 0.0, 0.6667, 0.0626], ["C", 0.0, 0.1667, 0.0626], ["Si", 0.1667, 0.5, 0.1004], ["Si", 0.3333, 0.8333, 0.1004], ["Si", 0.1667, 1.0, 0.1004], ["Si", 0.3333, 0.3333, 0.1004], ["Si", 0.5, 0.6667, 0.1004], ["Si", 0.5, 0.1667, 0.1004], ["Si", 0.6667, 0.5, 0.1004], ["Si", 0.8333, 0.8333, 0.1004], ["Si", 0.6667, 1.0, 0.1004], ["Si", 0.8333, 0.3333, 0.1004], ["Si", 0.0, 0.6667, 0.1004], ["Si", 0.0, 0.1667, 0.1004], ["C", 0.1667, 0.6667, 0.1129], ["C", 0.3333, 0.0, 0.1129], ["C", 0.1667, 0.1667, 0.1129], ["C", 0.3333, 0.5, 0.1129], ["C", 0.5, 0.8333, 0.1129], ["C", 0.5, 0.3333, 0.1129], ["C", 0.6667, 0.6667, 0.1129], ["C", 0.8333, 0.0, 0.1129], ["C", 0.6667, 0.1667, 0.1129], ["C", 0.8333, 0.5, 0.1129], ["C", 0.0, 0.8333, 0.1129], ["C", 0.0, 0.3333, 0.1129], ["Si", 0.1667, 0.6667, 0.1505], ["Si", 0.3333, 0.0, 0.1505], ["Si", 0.1667, 0.1667, 0.1505], ["Si", 0.3333, 0.5, 0.1505], ["Si", 0.5, 0.8333, 0.1505], ["Si", 0.5, 0.3333, 0.1505], ["Si", 0.6667, 0.6667, 0.1505], ["Si", 0.8333, 0.0, 0.1505], ["Si", 0.6667, 0.1667, 0.1505], ["Si", 0.8333, 0.5, 0.1505], ["Si", 0.0, 0.8333, 0.1505], ["Si", 0.0, 0.3333, 0.1505], ["C", 1.0, 0.5, 0.163], ["C", 0.1667, 0.8333, 0.163], ["C", 0.0, 0.0, 0.163], ["C", 0.1667, 0.3333, 0.163], ["C", 0.3333, 0.6667, 0.163], ["C", 0.3333, 0.1667, 0.163], ["C", 0.5, 0.5, 0.163], ["C", 0.6667, 0.8333, 0.163], ["C", 0.5, 1.0, 0.163], ["C", 0.6667, 0.3333, 0.163], ["C", 0.8333, 0.6667, 0.163], ["C", 0.8333, 0.1667, 0.163], ["Si", 1.0, 0.5, 0.2007], ["Si", 0.1667, 0.8333, 0.2007], ["Si", 0.0, 0.0, 0.2007], ["Si", 0.1667, 0.3333, 0.2007], ["Si", 0.3333, 0.6667, 0.2007], ["Si", 0.3333, 0.1667, 0.2007], ["Si", 0.5, 0.5, 0.2007], ["Si", 0.6667, 0.8333, 0.2007], ["Si", 0.5, 1.0, 0.2007], ["Si", 0.6667, 0.3333, 0.2007], ["Si", 0.8333, 0.6667, 0.2007], ["Si", 0.8333, 0.1667, 0.2007], ["C", 0.1667, 0.6667, 0.2133], ["C", 0.3333, 0.0, 0.2133], ["C", 0.1667, 0.1667, 0.2133], ["C", 0.3333, 0.5, 0.2133], ["C", 0.5, 0.8333, 0.2133], ["C", 0.5, 0.3333, 0.2133], ["C", 0.6667, 0.6667, 0.2133], ["C", 0.8333, 0.0, 0.2133], ["C", 0.6667, 0.1667, 0.2133], ["C", 0.8333, 0.5, 0.2133], ["C", 0.0, 0.8333, 0.2133], ["C", 0.0, 0.3333, 0.2133], ["H", 0.1667, 0.6667, 0.2346], ["H", 0.3333, 0.0, 0.2346], ["H", 0.1667, 0.1667, 0.2346], ["H", 0.3333, 0.5, 0.2346], ["H", 0.5, 0.8333, 0.2346], ["H", 0.5, 0.3333, 0.2346], ["H", 0.6667, 0.6667, 0.2346], ["H", 0.8333, 0.0, 0.2346], ["H", 0.6667, 0.1667, 0.2346], ["H", 0.8333, 0.5, 0.2346], ["H", 0.0, 0.8333, 0.2346], ["H", 0.0, 0.3333, 0.2346], ["O", 0.5947, 0.3925, 0.7552], ["O", 0.7539, 0.1466, 0.7184], ["Ba", 0.4922, 0.088, 0.7338], ["Ba", 0.1409, 0.9703, 0.6961], ["O", 0.5607, 0.1414, 0.63], ["Ba", 0.8373, 0.3924, 0.8499], ["O", 0.5038, 0.53, 0.9667], ["O", 0.2856, 0.9117, 0.865], ["O", 0.1777, 0.2833, 0.8881], ["O", 0.2337, 0.5754, 0.907], ["O", 0.1366, 0.4996, 0.6422], ["Ti", 0.4734, 0.9854, 0.6642], ["O", 0.667, 0.4696, 0.676], ["O", 0.6775, 0.3193, 0.5793], ["Ba", 0.5906, 0.4529, 0.6089], ["O", 0.5508, 0.9683, 0.8919], ["O", 0.8262, 0.1585, 0.5779], ["O", 0.2546, 0.5511, 0.7759], ["O", 0.6617, 0.8309, 0.5807], ["O", 0.1629, 0.3417, 0.9669], ["Ti", 0.9221, 0.2876, 0.7318], ["Ba", 0.0508, 0.4901, 0.9487], ["O", 0.4601, 0.1833, 0.8976], ["Ba", 0.4293, 0.3468, 0.8649], ["Ba", 0.4037, 0.7224, 0.8583], ["O", 0.026, 0.2231, 0.7521], ["O", 0.5126, 0.5881, 0.8918], ["O", 0.434, 0.8992, 0.6982], ["Ba", 0.3712, 0.0744, 0.7981], ["O", 0.1186, 0.8419, 0.8143], ["Ba", 0.4852, 0.7457, 0.9337], ["O", 0.6875, 0.8113, 0.8584], ["O", 0.0483, 0.7162, 0.7134], ["O", 0.2379, 0.1315, 0.8343], ["O", 0.827, 0.6538, 0.5813], ["Ba", 0.0217, 0.6522, 0.6116], ["Ba", 0.7907, 0.6086, 0.7203], ["O", 0.9896, 0.4829, 0.5779], ["O", 0.202, 0.0844, 0.7567], ["Ti", 0.699, 0.6917, 0.8822], ["Ba", 0.144, 0.2874, 0.6654], ["O", 0.6505, 0.1896, 0.7813], ["Ba", 0.1139, 0.2856, 0.8155], ["Ba", 0.2534, 0.0461, 0.6153], ["O", 0.4939, 0.9874, 0.9646], ["O", 0.838, 0.2281, 0.6246], ["Ba", 0.6659, 0.8783, 0.7057], ["Ti", 0.7331, 0.3774, 0.7733], ["Ba", 0.6824, 0.1921, 0.9334], ["Ti", 0.01, 0.0382, 0.7569], ["Ti", 0.471, 0.0583, 0.8745], ["Ti", 0.8358, 0.8232, 0.9511], ["Ba", 0.7901, 0.2939, 0.6669], ["Ba", 0.3409, 0.3916, 0.7468], ["Ba", 0.2751, 0.9564, 0.9359], ["O", 0.0443, 0.0212, 0.6546], ["Ba", 0.8451, 0.971, 0.6158], ["O", 0.353, 0.2028, 0.579], ["Ba", 0.4432, 0.7813, 0.6095], ["O", 0.9187, 0.9821, 0.7881], ["O", 0.4885, 0.1575, 0.6826], ["O", 0.304, 0.6546, 0.968], ["O", 0.8252, 0.5081, 0.7993], ["O", 0.9364, 0.3413, 0.8962], ["O", 0.181, 0.8367, 0.5804], ["O", 0.8305, 0.6734, 0.9679], ["O", 0.0268, 0.3727, 0.7033], ["O", 0.9909, 0.9792, 0.9662], ["Ba", 0.8956, 0.0626, 0.8822], ["O", 0.5349, 0.7323, 0.8036], ["O", 0.3517, 0.3231, 0.7], ["O", 0.3936, 0.8647, 0.7709], ["O", 0.5126, 0.6846, 0.7431], ["O", 0.8915, 0.1851, 0.838], ["O", 0.7168, 0.5585, 0.8625], ["O", 0.3281, 0.1571, 0.9661], ["O", 0.6926, 0.8395, 0.9678], ["O", 0.6119, 0.9373, 0.6573], ["Ti", 0.4779, 0.324, 0.6756], ["O", 0.0239, 0.0286, 0.5804], ["Ba", 0.2045, 0.6473, 0.6866], ["Ba", 0.696, 0.0151, 0.81], ["O", 0.301, 0.8651, 0.6495], ["O", 0.2879, 0.6223, 0.5774], ["O", 0.4697, 0.5085, 0.5778], ["O", 0.1563, 0.4859, 0.851], ["Ba", 0.1013, 0.6812, 0.7711], ["Ba", 0.1126, 0.3638, 0.5979], ["Ba", 0.8056, 0.7369, 0.818], ["O", 0.5253, 0.0158, 0.5802], ["O", 0.9148, 0.9168, 0.7293], ["O", 0.3853, 0.316, 0.6456], ["O", 0.1302, 0.7862, 0.9682], ["Ba", 0.3462, 0.3482, 0.9352], ["O", 0.6868, 0.3551, 0.9664], ["Ti", 0.6823, 0.1768, 0.6002], ["O", 0.5609, 0.152, 0.844], ["Ti", 0.1475, 0.9392, 0.8453], ["Ti", 0.4329, 0.7132, 0.7734], ["Ti", 0.126, 0.4218, 0.8857], ["O", 0.7974, 0.8048, 0.9147], ["O", 0.849, 0.1877, 0.9663], ["O", 0.8828, 0.4237, 0.7483], ["O", 0.9795, 0.8846, 0.8604]]}, "definitions": "The barrier for holes is the channel's valence edge less the insulator's, and that for electrons is the insulator's conduction edge less the channel's. By our own rule, the glass's valence edge passes over one filled level for every 20 anions, which in oxides usually puts it 0.2 to 0.7 eV under the highest, and with nitrogen can put it further. Its conduction edge passes over up to as many empty levels that are spread over fewer than ten atoms.", "run_times": ["r²SCAN and HSE06 on the channel's crystal (8 atoms): 8 s on 16 vCPUs (Intel Xeon).", "melt, quench and vibrations of the glass with PET-MAD, 6 runs (92 atoms): 1,592 to 2,067 s each on 4 vCPUs (AMD EPYC).", "r²SCAN relaxation of the glass in the DFT code, 6 runs (92 atoms): 388 to 968 s each on 16 vCPUs (Intel Xeon).", "levels of the glass in the DFT code, once with HSE06 and twice with dielectric-dependent PBE0, 6 runs (92 atoms): 387 to 538 s each on 16 vCPUs (Intel Xeon).", "melt and quench of the insulator on the channel with PET-MAD, 10 runs (272 atoms): 1,308 to 2,145 s each on 16 vCPUs (AMD EPYC).", "r²SCAN relaxation of the stack in the DFT code, 10 runs (368 atoms): 304 to 616 s each on 16 vCPUs (Intel Xeon)."]}